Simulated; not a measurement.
{"formula": "AgIn2AsS2", "space_group": "I-4m2", "property": "point defect", "of": {"defect": "Ag vacancy"}, "method": {"name": "DD-RSH-CAM supercell at one k-point, with the atoms held where r²SCAN+rVV10 left them after a search in PBEsol, and corrected for its size", "program": "VASP 6.6.1, with our DFT code for the band gap and the permittivities, and pydefect 0.10.1 for the correction"}, "notes": ["Those differ slightly, which adds to the error of any difference between the runs, and can by itself fail a check.", "Charges from +1 to −1 were calculated, in a supercell of 54 atoms whose images lie 12.5 Å apart. There, at one mean-value k-point, away from Γ, VASP relaxed eight defect structures with PBEsol, and then, with r²SCAN+rVV10, the best at each charge that the defect held. A relaxation stops, often at its first step in the second functional, once it is predicted to gain under 4 meV more in the first or 8 meV in the second, and that gain is counted. One that runs out of steps may have up to 50 meV left. The size correction (after Kumagai and Oba) uses a static permittivity of 9.9 to 12.2 by axis, from our DFT code's perturbation theory with r²SCAN. That functional gives this crystal a direct gap of only 0.28 eV, so the permittivity is a rough one, from a coarse k-mesh that avoids the points of high symmetry.", "A shallow level's depth isn't the hybrid's own, since the model takes its mass and permittivity from the study in r²SCAN.", "The remaining notes are on the crystal's structure and ground state.", "r²SCAN+rVV10 puts Cu's and Ag's filled d levels too high, so such a compound's gap is typically 0.6 to 1.1 eV too narrow, and can close."], "caution": "Some of these results are doubtful; see the notes after them.", "structure": {"cell": {"a": 4.153, "c": 17.762}, "sites": [["Ag", "2a", 0, 0, 0], ["In", "4e", 0, 0, 0.3378], ["As", "2c", 0, 0.5, 0.25], ["S", "4f", 0, 0.5, 0.5826]], "relaxed_in": "r²SCAN+rVV10", "starting_structure": "a calculated one, made by putting other elements into a structure from the Materials Project or the Crystallography Open Database and relaxing it with the learned potential PET-OMat"}, "values": {"host_band_gap_eV": 0.99, "stable_charges": [0, -1], "transition_levels": [{"charges": "0/-1", "above_valence_band_eV": 0.06, "below_conduction_band_eV": 0.94, "kind": "shallow acceptor"}]}, "ground_state": {"method": "r²SCAN+rVV10", "program": "our DFT code", "energy_above_hull_meV_per_atom": 54, "magnetic_order": "none"}, "notes_on_the_results": {"notes": ["VASP then ran DD-RSH-CAM on two of the defect's structures and on the perfect cell, with the atoms held. Those are the states that were stable in r²SCAN or might become so, and the hybrid hasn't tested any other charge. The valence-band top is the perfect cell's highest level, moved by r²SCAN's step from its k-point to the true top, and the gap of 1.0 eV is DD-RSH-CAM's by our DFT code. DD-RSH-CAM's share of exact exchange falls from 100% at short range to 11% at long range, which is the inverse of the crystal's electronic permittivity, and is half way between at 0.4 Å.", "As the Fermi level rises through the gap, the defect's charge goes from 0 to −1. (0/−1) is shallow: no deeper state of its hole was found, and a hydrogen-like model with a calculated band mass of 0.53 free-electron masses binds it by roughly 0.056 eV. No positive state was found to be stable in the gap.", "Counting from the valence-band top, the study from r²SCAN+rVV10's energies, in HSE06's gap of 0.8 eV, has (0/−1) shallow, about 0.056 eV from the valence-band top by a hydrogen-like model.", "At a charge of −1, its 4 nearest S (at first 2.54 Å away) move about 0.15 Å inwards.", "In DD-RSH-CAM some of the charge is in a band at a charge of 0, so that state is left out.", "These further numbers aren't settled. A state at a charge of 0 isn't counted, since some of the charge is in a band. If it is counted, then by DD-RSH-CAM's own states, at 0 and −1, (0/−1) lies 0.12 eV above the valence-band top. The energy of so spread a hole depends on the cell. At its one k-point, the perfect crystal's highest filled level lies 0.20 eV below the valence-band top, and the hole gains up to 0.18 eV by exchange with itself."], "on_the_method": {"known_error": "This sort of defect wasn't checked systematically, but donors' levels deeper than 0.1 eV were 0.4 eV from measured ones on average, and anion vacancies' 0.2 eV."}}, "run_times": {"this_property": ["Our DFT code, r²SCAN DFPT permittivity and Born charges with their ground state (6 atoms, 243 k-points, 1,125-point k-mesh for the density and further k-points of its own for the field's response): 31 s on 16 vCPUs (AMD EPYC).", "Our DFT code, RPA@r²SCAN dielectric matrix at one q-point with its ground state (6 atoms, 9 k-points, 639 empty bands, 150 eV screening cutoff): 17 s on 16 vCPUs (AMD EPYC).", "Our DFT code, DD-RSH-CAM single point, 2 runs (6 atoms, 147 k-points): 51 to 62 s each on 16 vCPUs (AMD EPYC).", "Our DFT code, DD-RSH-CAM's screened stand-in single point with band energies (6 atoms, 147 k-points, bands at 3 k-points): 1.8 min on 16 vCPUs (AMD EPYC).", "Our DFT code, r²SCAN single point, 2 runs (6 atoms): 6 s (64 k-points) and 10 s (243 k-points) on 4 vCPUs (Intel Xeon).", "Our DFT code, r²SCAN single point with band energies, 3 runs (6 atoms, 144 k-points): from 9 s (bands at 3 k-points) to 32 s (bands at 87 k-points) on 4 vCPUs, summing to 57 s.", "Our DFT code, HSE06 single point, 2 runs (6 atoms, 147 k-points): 35 to 60 s each on 16 vCPUs (AMD EPYC).", "Our DFT code, HSE06 single point with band energies (6 atoms, 147 k-points, bands at 3 k-points): 84 s on 16 vCPUs (AMD EPYC).", "Our DFT code, r²SCAN single point with band energies (6 atoms, 147 k-points, bands at 4 k-points): 7 s on 4 vCPUs (AMD EPYC).", "Our DFT code, r²SCAN DFPT permittivity and Born charges with their ground state (6 atoms, 64 k-points): 3.4 min on 4 vCPUs (AMD EPYC).", "Our DFT code, r²SCAN DFPT Γ-point phonons with their ground state (6 atoms, 64 k-points): 12 min on 4 vCPUs (AMD EPYC).", "pydefect, finite-size charge corrections, 8 runs: 2 to 3 s each on 4 vCPUs (AMD EPYC), summing to 18 s.", "Its runs, timed or not, include those on the perfect crystal, and the semilocal search for the defect's structures."]}}